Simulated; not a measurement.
{"formula": "ZnCoGeO4", "space_group": "Cmcm", "property": "orbital make-up of the electronic states", "method": {"name": "r²SCAN+U (U = 2.3 eV on Co), with Löwdin's projections of the states", "program": "our DFT code", "known_error": "In our tests on eleven compounds of Cr to Ni, VASP's U, which acts on other orbitals than our DFT code's, gave the d states 1 to 9 points more of the valence edge, in one made the lowest empty state another band's, and moved the d states' centre up by up to 0.4 eV and the anion's p down by up to 0.6 in the five where those were compared, while another choice of orbitals often changes a share by 10 to 60% of itself."}, "notes": ["Our DFT code projects the states on free atoms' orbitals, made orthogonal by Löwdin's method, and our own script averages over energy, so counts and shares are approximate.", "A shell's centre is the mean energy of the middle 80% of its filled states, over all its element's atoms, and its marks are the means around their 10% and 90% points. Its count includes its share of the bonds, so a formally empty shell has one too.", "What a shell has below the lowest energy that is counted, as in the 2s bands of N, O and F, is left out, so its count can be short.", "In our tests against measurement (in arXiv:1505.05245 and arXiv:2007.11150), r²SCAN put the d states of Zn and Cd 1.6 to 3.2 eV too high.", "Energies are from the valence-band top, and states are counted down to −12 eV, or −17 for Zn 3d and Ge 4s. A shell may have gaps between its marks, so its centre is a mean and needn't be a level. Weight in a distant band can pull a mark far out, and the centre too.", "The U lowers the filled states of the shell that it acts on and raises the empty ones, so these figures depend on its size.", "The shares of the highest filled and the lowest empty state are means over any states that are degenerate with them. Those within 0.3 eV can differ, since a flatter band nearby can outweigh that state.", "The remaining notes are on the crystal's structure and ground state.", "In our tests on oxides, the gap in r²SCAN with a U missed measured ones by 0.5 eV on average, and was about as often too wide as too narrow.", "r²SCAN+U can choose the wrong magnetic order, or give one to a crystal that really has none."], "caution": "Some of these results are doubtful; see the notes after them.", "structure": {"cell": {"a": 5.676, "b": 8.795, "c": 6.194}, "sites": [["Zn", "4c", 0, 0.337, 0.25], ["Co", "4a", 0, 0, 0], ["Ge", "4c", 0, 0.6507, 0.25], ["O", "8f", 0, 0.2338, 0.5213], ["O", "8g", 0.2361, 0.5158, 0.25]], "relaxed_in": "r²SCAN+U (U = 2.3 eV on Co)", "starting_structure": "a calculated one from the Alexandria database"}, "values": {"filled_shells": {"Zn 3d": {"electrons_per_atom": 9.9, "centre_eV": -5.28, "lower_mark_eV": -6.3, "upper_mark_eV": -3.0}, "Co 3d": {"electrons_per_atom": 7.2, "centre_eV": -2.43, "lower_mark_eV": -5.2, "upper_mark_eV": -0.4}, "Ge 4s": {"electrons_per_atom": 0.5, "centre_eV": -8.02, "lower_mark_eV": -8.4, "upper_mark_eV": -5.0}, "Ge 4p": {"electrons_per_atom": 1.0, "centre_eV": -5.13, "lower_mark_eV": -6.6, "upper_mark_eV": -2.5}, "O 2p": {"electrons_per_atom": 5.2, "centre_eV": -3.53, "lower_mark_eV": -6.6, "upper_mark_eV": -1.2}}, "shares_within_0.3_eV_of_the_valence_band_top_percent": {"Co 3d": 76, "O 2p": 22, "Zn 3d": 1, "the rest": 1}, "shares_within_0.3_eV_of_the_conduction_band_bottom_percent": {"Ge 4s": 15, "O 2p": 9, "Ge 4p": 1, "Zn 3d": 1, "Co 3d": 1, "the rest": 74}, "shares_of_the_highest_filled_state_percent": {"Co 3d": 74, "O 2p": 25, "the rest": 1}, "shares_of_the_lowest_empty_state_percent": {"Ge 4s": 15, "O 2p": 6, "Zn 3d": 1, "the rest": 78}}, "ground_state": {"method": "r²SCAN+U", "program": "our DFT code", "energy_above_hull_meV_per_atom": 66, "magnetic_order": "antiferromagnetic"}, "notes_on_the_results": {"notes": ["The rest of the states lies in shells that aren't named, such as most elements' outer s, or in no orbital, as between the atoms. At the conduction-band bottom it is so large that the named shells are a poor description. Most metals' empty p shells aren't projected on, so their neighbours' counts and shares take in part of that weight.", "The remaining notes are on the crystal's structure and ground state.", "The crystal lies 66 meV per atom above another structure of this formula, one from OQMD in space group P4_122.", "The electrons with a U may settle in several states, and this is the lowest that a search found in this cell."]}, "run_times": {"this_property": ["Our DFT code, r²SCAN+U single point with density of states (28 atoms, 60 k-points, 594-point k-mesh for the density of states, spin-polarised): 77 s on 16 vCPUs (Intel Xeon)."]}}